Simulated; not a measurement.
{"material": "amorphous Ta₂O₅", "defect": "Ce in place of Ta", "method": "These results are calculated by density functional theory, in the hybrid HSE06 unless a key names another functional. The film is modelled by 6 periodic cells, with no surface, which were chosen from 8 for a low energy and a wide gap. First the learned potential PET-MAD-S 1.6 quenched them from the melt at about 70 K/ps, with springs to keep hot anions from pairing. r²SCAN then aged each by keeping whichever of over 100 local disturbances lowered it, and r²SCAN+rVV10 relaxed it to zero stress. Plain r²SCAN then relaxed its atoms once more. Each site is a random Ta atom of a cell. The film only relaxes about the defect, and isn't melted or annealed with it, so an impurity that was there during growth may be bonded otherwise. Our plane-wave PAW DFT code relaxed each charge at fixed volume and spin, first in r²SCAN (500 eV) from distorted starts and from the neighbouring charges' structures, and then in HSE06 (450 eV) from the best of those, at Γ. Spin–orbit coupling and zero-point motion are left out. Charged cells have Kumagai and Oba's correction, and vertical levels that of Gake et al., both in our own code, with the film's dielectric constants from perturbation theory in r²SCAN, at Γ in one to three of its cells.", "known_error": "In our tests, mostly on vacancies, H and main-group guests in oxides and nitrides, a site's thermodynamic level in HSE06 moved by 0.05 eV in VASP at the same structures (root mean square), by 0.2 in a cell four times as large, and by 0.2 with 60% more starts, which moved a mean of six sites by 0.1. Most hardly moved, and a few by 1 eV or more. Those starts moved HSE06's vertical levels by 0.4 eV, and formation energies in both HSE06 and r²SCAN by 0.2, apart from two sites in Si₃N₄. Where we compared them, HSE06's gaps of such cells lay from about 1.5 eV under measured ones (SiO₂ and AlN) to about 1 over (Nb₂O₅), so whether a level near an edge is in a real film's gap isn't settled.", "check_against_measurements": "In HSE06, eleven vertical levels in amorphous oxides were 0.9 eV from measured absorption, photoemission and detrapping energies (root mean square), which misses our bar of 0.6, though an absorption also has the attraction that these leave out. The error in a change was 1.2 eV, against 2.1 for predicting none. HSE06's thermodynamic levels in two silicate glasses failed against redox potentials in melts: under 80% of pairs were in order, and changes were worse than predicting none. A melt compensates each charge and these cells don't, and the errors follow the defect's charge, by about 1 eV for each unit.", "definitions": "A level is the Fermi level at which two relaxed charges are equal in energy, whatever barrier lies between them. A vertical level keeps the atoms of its first charge, and has no attraction between electron and hole. Each method's edges are its own highest filled and lowest empty levels of the same cell with nothing added. They can be tail states, and they and the film's own traps can lie on the miscoordinated atoms that a fast quench leaves. U is the level at which a charge gains an electron less that at which it loses one. It is given only at sites where every carrier is on or beside the defect, and the spin on the Ce changes in both steps with no bond between anions made or broken, so its mean needn't be the difference of the mean levels. A carrier counts as spread if under about half of it lies in a sphere of 15 atoms' volume. So small a cell can't hold a shallow, hydrogen-like state. A state with no unpaired electron is spin-restricted. Each method has its own state of each charge, which is the lowest that it found, except that one with a spread carrier has to be 0.7 eV lower to count, and one with a carrier trapped elsewhere 0.5 eV. Charges that weren't tried can be lower, as the film itself can trap further carriers. A bond is any contact within 0.45 Å of the covalent radii's sum that no third atom bridges at over 80°. Formation energies have the Fermi level at the method's own valence edge, and exchange atoms with fcc Ce and bcc Ta. They leave out what the glass itself gained, where undoing the defect shows a gain. If the Ce held all the change, its formal valence would be the charge plus 5.", "charges_tried": ["0", "−1", "−2"], "sites": 6, "levels": [{"charges": "0/−1", "above_valence_edge_in_hse06_ev": {"mean": 1.03, "standard_deviation": 0.31, "sites": 6}, "below_conduction_edge_in_hse06_ev": {"mean": 3.85, "standard_deviation": 0.26, "sites": 6}, "above_valence_edge_by_site_in_hse06_ev": [1.38, 0.6, 0.79, 1.37, 1.02, 1.04], "above_valence_edge_in_r2scan_ev": {"mean": 0.36, "standard_deviation": 0.29, "sites": 6}, "notes_on_hse06": ["At all 6 sites the spin changes on the atoms beside the Ce, and hardly on the Ce itself."]}, {"charges": "−1/−2", "above_valence_edge_in_hse06_ev": {"mean": 3.26, "standard_deviation": 0.33, "sites": 6}, "below_conduction_edge_in_hse06_ev": {"mean": 1.62, "standard_deviation": 0.34, "sites": 6}, "above_valence_edge_by_site_in_hse06_ev": [3.39, 2.64, 3.34, 3.2, 3.6, 3.4], "above_valence_edge_in_r2scan_ev": {"mean": 2.82, "standard_deviation": 0.29, "sites": 6}}], "vertical_levels": [{"from_charge": "0", "to_charge": "−1", "above_valence_edge_in_hse06_ev": {"mean": 2.74, "standard_deviation": 0.52, "sites": 6}, "below_conduction_edge_in_hse06_ev": {"mean": 2.14, "standard_deviation": 0.46, "sites": 6}, "above_valence_edge_by_site_in_hse06_ev": [3.26, 2.08, 2.42, 3.45, 2.57, 2.67]}, {"from_charge": "−1", "to_charge": "−2", "above_valence_edge_in_hse06_ev": {"mean": 4.49, "standard_deviation": 0.33, "sites": 6}, "below_conduction_edge_in_hse06_ev": {"mean": 0.39, "standard_deviation": 0.33, "sites": 6}, "above_valence_edge_by_site_in_hse06_ev": [4.66, 3.86, 4.56, 4.45, 4.78, 4.64]}, {"from_charge": "−2", "to_charge": "−1", "above_valence_edge_in_hse06_ev": {"mean": 2.04, "standard_deviation": 0.3, "sites": 6}, "below_conduction_edge_in_hse06_ev": {"mean": 2.84, "standard_deviation": 0.31, "sites": 6}, "above_valence_edge_by_site_in_hse06_ev": [2.02, 1.51, 2.14, 1.99, 2.4, 2.2]}], "states_in_hse06": [{"charge": "0", "sites_by_where_its_carriers_lie": {"on or beside the defect": 6}, "sites_where_it_is_the_lowest_of_the_charges_tried_somewhere_in_the_gap": 6, "sites_by_unpaired_electrons": {"1": 6}, "sites_by_element_with_most_spin": {"O": 6}, "spin_on_the_added_Ce_where_the_state_has_unpaired_electrons": {"mean": -0.01, "standard_deviation": 0.0, "sites": 6}, "bonds_of_the_added_Ce": {"O": {"mean_number": 7.2, "mean_length_angstrom": 2.33}}, "formation_energy_in_r2scan_ev": {"mean": 1.55, "standard_deviation": 0.16, "sites": 6}}, {"charge": "−1", "sites_where_it_is_the_lowest_of_the_charges_tried_somewhere_in_the_gap": 6, "sites_by_unpaired_electrons": {"0": 6}, "bonds_of_the_added_Ce": {"O": {"mean_number": 6.7, "mean_length_angstrom": 2.28}}, "formation_energy_in_r2scan_ev": {"mean": 1.91, "standard_deviation": 0.29, "sites": 6}}, {"charge": "−2", "sites_by_where_its_carriers_lie": {"on or beside the defect": 6}, "sites_where_it_is_the_lowest_of_the_charges_tried_somewhere_in_the_gap": 6, "sites_by_unpaired_electrons": {"1": 6}, "sites_by_element_with_most_spin": {"Ce": 6}, "spin_on_the_added_Ce_where_the_state_has_unpaired_electrons": {"mean": 0.98, "standard_deviation": 0.01, "sites": 6}, "bonds_of_the_added_Ce": {"O": {"mean_number": 7.0, "mean_length_angstrom": 2.42}}, "formation_energy_in_r2scan_ev": {"mean": 4.73, "standard_deviation": 0.56, "sites": 6}}], "film": {"cells": 6, "atoms_in_a_cell": {"O": 75, "Ta": 30}, "atoms_of_all_its_cells_by_number_of_bonds_in_r2scan": {"O": {"2": 305, "3": 144, "4": 1}, "Ta": {"4": 2, "5": 50, "6": 109, "7": 18, "8": 1}}, "density_in_r2scan_rvv10_g_per_cm3": 7.66, "static_dielectric_constant_in_r2scan": 22.49, "electronic_dielectric_constant_in_r2scan": 4.44, "gap_in_hse06_ev": 4.88, "gap_in_r2scan_ev": 3.78, "cells_found_to_trap_one_hole_stably_with_nothing_added_in_hse06": "6 of 6", "level_of_that_hole_above_valence_edge_in_hse06_ev": {"mean": 1.01, "standard_deviation": 0.08, "sites": 6}, "cells_found_to_trap_one_electron_stably_with_nothing_added_in_hse06": "6 of 6", "level_of_that_electron_above_valence_edge_in_hse06_ev": {"mean": 4.6, "standard_deviation": 0.14, "sites": 6}}, "run_times": ["a batch of r²SCAN relaxations in our DFT code, 72 runs (105 atoms): 13 to 4,402 s each on 16 vCPUs (AMD EPYC, Intel Xeon).", "a batch of HSE06 relaxations in our DFT code, 30 runs (105 atoms): 47 to 8,684 s each on 16 vCPUs (AMD EPYC).", "a batch of HSE06 single points in our DFT code, 6 runs (105 atoms): 910 to 2,978 s each on 16 vCPUs (AMD EPYC)."]}